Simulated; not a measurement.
{"formula": "CrO2", "space_group": "P4_2/mnm", "property": "relaxed structure and ground state", "method": {"name": "MS2", "program": "VASP 6.6.1", "in_general": "The crystal is relaxed with density functional theory in VASP, a plane-wave PAW code, using MS2, a meta-GGA functional, with spin. DFT starts from a learned potential's guess (PET-MAD or PET-OMat) where that lies near the starting structure, and from the starting structure too where the guess goes far. A few collinear magnetic orders are tried wherever a moment survives, and the relaxation keeps the starting symmetry unless such an order lowers it. All this is at 0 K, for perfectly ordered crystals, without zero-point energy, spin–orbit coupling, a Hubbard U or long-range dispersion forces. VASP gives the energies, forces and stresses, and our own optimiser moves the atoms and the cell, with the stress corrected for the finite cutoff. In our tests, runs on one structure settled in states up to 0.17 eV per atom apart, and volumes were up to 8% too small.", "caveats": ["The ground state's runs didn't search the filling of the open d or f shell, so a state of lower energy, perhaps with a gap, may have been missed.", "In our tests on magnetic metals, MS2's runs in VASP on one structure settled in states up to 0.17 eV per atom apart."]}, "structure": {"cell": {"a": 4.394, "c": 2.925}, "sites": [["Cr", "2a", 0, 0, 0], ["O", "4f", 0.3017, 0.3017, 0]], "relaxed_in": "MS2", "starting_structure": "a measured one from the Crystallography Open Database", "before_relaxation": {"space_group": "P4_2/mnm", "cell": {"a": 4.421, "c": 2.917}, "sites": [["Cr", "2a", 0, 0, 0], ["O", "4f", 0.301, 0.301, 0]]}}, "values": {"volume_Å3_per_atom": 9.41, "density_g_per_cm3": 4.94, "formation_energy_eV_per_atom": -2.106, "band_gap_eV": 0.0, "magnetic_order": "ferromagnetic", "net_spin_moment_μB_per_formula_unit": 2.0, "largest_atomic_spin_moment_μB": 1.75}, "measured": ["Measured at an unlisted temperature: a = 4.421 Å and c = 2.917 Å (Baur and Khan, Acta Crystallographica B, 1971; COD 9007540). The relaxed volume is 0.9% smaller. In the measured cell, the relaxed fractional coordinates put every atom within 0.01 Å of its measured place."], "notes_on_the_results": {"notes": ["Relaxed CrO₂: space group P4_2/mnm, 6 atoms in the primitive cell, 9.41 Å³ per atom, 4.94 g/cm³", "Neighbours: Cr has 6 O (2 at 1.87 and 4 at 1.91 Å) [CrO₆ octahedron, angles 80 to 100°]. O has 3 Cr (1 at 1.87 and 2 at 1.91 Å). The shortest Cr–Cr distance is 2.92 Å.", "Formation energy: −2.106 eV per atom, from antiferromagnetic bcc Cr (space group Im-3m) and O₂ molecules.", "Magnetism: ferromagnetic, with a net moment of 2.00 μB per formula unit (μ₀M = 0.826 T). The moments within atomic spheres, whose radii are about 0.4 of each atom's shortest bond and so grow with it, are Cr 1.75, O −0.07 μB.", "This is the lowest state found from 16 collinear starts. On the structure relaxed from parallel spins, rougher runs with fewer k-points give the states these energies in meV per Cr, by the share of Cr–Cr pairs that are opposed: parallel, 0; half at 2.92 Å, 1/4 at 3.43 Å and none at 4.39 Å, +48; half at 2.92 Å, 1/4 at 3.43 Å and 1/4 at 4.39 Å, +55; none at 2.92 Å, half at 3.43 Å and half at 4.39 Å, +61; all at 2.92 Å, half at 3.43 Å and all at 4.39 Å, +97. With each relaxed and with the full k-points, the best other state of short period (all at 2.92 Å, half at 3.43 Å and half at 4.39 Å) lies 86 meV per Cr higher. An order that turns over less often, as with two layers up and two down, or unevenly, as with one spin in four, lies closer to parallel spins, at +42 meV per Cr with the full k-points, but isn't counted as the best other state. At least one more order whose period is longer than the shortest in its direction lies closer too, and isn't counted either. The list leaves out further states, from +98 up.", "Band gap (MS2): none, so it is a metal. Its electrons could fill whole bands, but these overlap the next by at least 0.98 eV. The density of states at the Fermi level, averaged over about 0.1 eV, is 0.11 per eV per atom. Its spin polarisation is 100%, in favour of the majority spin. It is a half-metal: the minority spin has a gap of 2.20 eV, with the Fermi level 0.88 eV above the gap's lower edge."]}, "run_times": {"this_calculation": ["VASP, MS2 single point, 22 runs: from 83 s (6 atoms, 216 k-points, spin-polarised, light settings) to 16 min (24 atoms, 72 k-points, spin-polarised, light settings) on 4 vCPUs, summing to 2.0 h.", "VASP, MS2 single point, 3 runs (spin-polarised): from 7.3 min (12 atoms, 180 k-points) to 13 min (24 atoms, 100 k-points) on 16 vCPUs, summing to 31 min.", "The learned potential PET-OMat, finite-difference Hessian to precondition DFT's relaxation, 3 runs: from 10 s (12 atoms) to 12 s (6 atoms) on 4 vCPUs (AMD EPYC), summing to 33 s.", "VASP, MS2 relaxation, 3 runs (spin-polarised): from 4.8 min (6 atoms, 320 k-points, 3 steps) to 30 min (24 atoms, 100 k-points, 4 steps) on 16 vCPUs, summing to 48 min.", "VASP, MS2 single point with band energies (6 atoms, 784 k-points, bands at 213 k-points, spin-polarised): 7.8 min on 16 vCPUs (AMD EPYC).", "Together these used 31 vCPU-hours."]}}